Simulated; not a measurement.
{"formula": "CuInGa", "space_group": "Pmmm", "property": "Bader charges", "method": {"name": "r²SCAN, with Bader's analysis of the density", "program": "our DFT code", "known_error": "In our tests on over 100 crystals, our DFT code's and VASP's mean charges of an element differed by 0.01 e in the median, and by about 0.3 e at most, in perchlorates, where our DFT code's match a calculation with all the electrons."}, "notes": ["A Bader charge is not an oxidation state: in a salt it's usually smaller, and in an alloy it also counts how the atoms share the space.", "Our own script averages the atoms' charges, and gives any maximum of the density on a bond between two like atoms of a non-metal or metalloid to those atoms.", "Electrons between the atoms, as in an electride, count as an atom's unless the density has a maximum there."], "values": {"mean_charges_e": {"Cu": -0.27, "In": 0.15, "Ga": 0.11}, "mean_basin_volumes_Å3": {"Cu": 14.1, "In": 21.6, "Ga": 18.0}}, "structure": {"cell": {"a": 2.949, "b": 5.957, "c": 6.114}, "sites": [["Cu", "2q", 0, 0, 0.2928], ["In", "2o", 0.5, 0.2619, 0], ["Ga", "2p", 0.5, 0.2868, 0.5]], "relaxed_in": "r²SCAN", "starting_structure": "a calculated one from the Alexandria database"}, "ground_state": {"method": "r²SCAN", "program": "our DFT code", "energy_above_hull_meV_per_atom": 64, "magnetic_order": "none"}, "run_times": {"this_property": ["Our DFT code, r²SCAN single point with Bader charges (6 atoms, 792 k-points): 39 s on 4 vCPUs (Intel Xeon)."]}}